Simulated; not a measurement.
{"series": "Guests in place of Si at the (110) twin boundary of CoSi (B20)", "what_changes": "the guest", "about": "These values are gathered from the members' own records, and the series may have further members that aren't given here. A pair of members is compared in the methods that have both. The methods disagree on it if two put it in opposite orders, each by more than any stated margin, and it's otherwise too close to tell if one is within that margin. Signs are counted likewise. A percentage is null where the mean size is within the margin. Agreement between methods doesn't show that they're right.", "quantities": [{"quantity": "segregation energy, in eV: the guest's lowest form at the boundary less its lowest in the bulk, so negative where it's bound", "methods_and_checks": ["A guest is kept to its named sort of site, in the bulk too, though it may prefer another. In our tests on 6 cases in conducting compounds, twice the area moved the lowest segregation energy by 0.03 eV on average (3% of the mean size, and at most 0.05 eV), and the change in the work of separation by 0.02 eV on average (2% of the mean size, and at most 0.03 eV). Harder searches on other potentials found a form over 0.05 eV lower, in the bulk or at the boundary, in 1 of 20 random cases, and on the faces in 1 of 20. The wider cells were of NiAl, RuAl and TiN, the searches were in those, ZrN and TaN, and neither had a silicide or an antisite. Too few measurements could be compared to pass or fail our segregation energies in conducting compounds. Against the only one, a loosely measured free energy in NiAl, r²SCAN bound the guest too strongly, by 438% of the measured size."], "members": [{"member": "B in place of Si"}, {"member": "C in place of Si"}, {"member": "P in place of Si"}, {"member": "S in place of Si"}, {"member": "Cl in place of Si"}, {"member": "Co in place of Si"}, {"member": "As in place of Si"}, {"member": "Sb in place of Si"}]}, {"quantity": "change in the ideal work of separation, in eV for each guest, when the boundary is parted into two free faces, with the guest in its lowest form on or just under either face", "methods_and_checks": ["A guest is kept to its named sort of site, in the bulk too, though it may prefer another. In our tests on 6 cases in conducting compounds, twice the area moved the lowest segregation energy by 0.03 eV on average (3% of the mean size, and at most 0.05 eV), and the change in the work of separation by 0.02 eV on average (2% of the mean size, and at most 0.03 eV). Harder searches on other potentials found a form over 0.05 eV lower, in the bulk or at the boundary, in 1 of 20 random cases, and on the faces in 1 of 20. The wider cells were of NiAl, RuAl and TiN, the searches were in those, ZrN and TaN, and neither had a silicide or an antisite. Too few measurements could be compared to pass or fail our changes to cohesion in conducting compounds. r²SCAN had the right sign for 0 of 2 guests that mechanical tests find to strengthen NiAl's boundaries, or for 2 of 2 with the guest left where the cut finds it. No other compound was checked."], "members": [{"member": "B in place of Si"}, {"member": "C in place of Si"}, {"member": "S in place of Si"}, {"member": "Cl in place of Si"}, {"member": "Co in place of Si"}, {"member": "As in place of Si"}, {"member": "Sb in place of Si"}]}]}